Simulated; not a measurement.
{"formula": "CaCuSi", "space_group": "P6_3/mmc", "property": "magnetic moments under pressure", "method": {"name": "r²SCAN, from cells of slightly less and more volume with the shape and atoms relaxed, at 0 K", "program": "dft", "known_error": "In our tests of r²SCAN on three strongly magnetic metals, the net moment's fall with pressure was within 12% of the measured one in two of them, but three times too small in YFe₂, and in 29 crystals whose d ln m/d ln V was 1 or more, another meta-GGA found no magnetic order in half, and typically differed by a factor of two in the rest."}, "caution": "The crystal's structure or ground state is in some doubt; see the notes after the results.", "structure": {"cell": {"a": 4.018, "c": 8.618}, "sites": [["Ca", "2a", 0, 0, 0], ["Cu", "2c", "1/3", "2/3", 0.25], ["Si", "2d", "1/3", "2/3", 0.75]], "relaxed_in": "r²SCAN", "starting_structure": "a calculated one from the Alexandria database"}, "values": {"log_moment_slope_with_log_volume": -10.4, "hydrostatic_bulk_modulus_GPa": 63.1}, "ground_state": {"method": "r²SCAN", "program": "dft", "energy_above_hull_meV_per_atom": 12, "magnetic_order": "ferromagnetic", "kind_of_order_is_decided_in_this_method": false}, "notes_on_the_results": {"notes": ["With 2% less and more volume (steps of 0.02 in ln V), and the shape and atoms relaxed, in the same magnetic order, the pressure changes by +1.32 and −1.21 GPa, which is a bulk modulus of 63.1 GPa. Each 1% of volume changes a by 0.14% and c by 0.72%.", "The integral of the spin density's size, which is 0.08 μB per atom, changes by +16.69% when squeezed and by −25.02% when stretched, so d ln m/d ln V is −10.43. The net moment changes by +0.029 and −0.045 μB per formula unit.", "The remaining notes are on the crystal's structure and ground state.", "Another structure of this formula, one built by analogy with a form of CaCuSn, in space group Imm2, lies 10 meV per atom below the crystal.", "DFT often gives a metal weak moments that the real one lacks, so this one's may not be real."]}, "run_times": {"this_property": ["r²SCAN relaxation in a fixed cell, 7 runs (6 atoms, 864 k-points, spin-polarised, 1 step): 8 to 17 s each on 16 vCPUs (Intel Xeon), summing to 77 s."]}}